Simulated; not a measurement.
{"formula": "CaWO4", "space_group": "I4_1/a", "property": "the optical frequencies, with the atoms that move in each", "method": {"name": "lattice dynamics at Γ, starting from the crystal as relaxed in HSE06", "program": "our DFT code", "run_in": "HSE06", "as_run": ["Our DFT code calculated the vibrations at Γ by perturbation theory in HSE06, for the relaxed crystal. The force constants come from a coarser k-mesh than usual, and are corrected by the change that r²SCAN shows between the two."], "in_general": "The harmonic frequencies at the zone centre of the primitive cell are calculated in the ground state's own method and magnetic order, for a metal or an insulator. They leave out the longitudinal shift, anharmonicity and the rest of the zone, so they can't show that a crystal is stable. Against 15 or more crystals' measurements, r²SCAN's and HSE06's highest frequency was typically 2 or 3% off, more if soft. Our DFT code gives the force constants, or VASP the forces on displaced atoms, from which our own scripts take them. The scripts impose the crystal's symmetry and the acoustic sum rule, and find the modes."}, "notes": ["Our DFT code calculated the vibrations at Γ by perturbation theory in HSE06, for the relaxed crystal. The force constants come from a coarser k-mesh than usual, and are corrected by the change that r²SCAN shows between the two."], "values": {"lowest_optical_vibration_at_Γ_in_cm⁻¹": 85, "highest_vibration_at_Γ_without_the_longitudinal_shift_in_cm⁻¹": 949}, "structure": {"origin_choice": 2, "cell": {"a": 5.261, "c": 11.41}, "sites": [["Ca", "4a", 0, 0.25, 0.125], ["W", "4b", 0, 0.25, 0.625], ["O", "16f", 0.1502, 0.0094, 0.7101]], "relaxed_in": "HSE06", "starting_structure": "a measured one from the Crystallography Open Database"}, "notes_on_the_results": {"notes": ["Optical vibrations at Γ in cm⁻¹, each with the element that has the largest share of its kinetic energy: 85 (84% W), 116 (×2, 80% W), 145 (×2, 94% O), 169 (72% Ca), 184 (×2, 96% Ca), 189 (×2, 84% Ca), 209 (96% Ca), 209 (100% O), 239 (82% O), 267 (×2, 96% O), 272 (100% O), 301 (×2, 90% O), 329 (97% O), 334 (100% O), 404 (×2, 96% O), 406 (97% O), 435 (98% O), 438 (100% O), 795 (90% O), 805 (×2, 87% O), 809 (×2, 88% O), 854 (87% O), 944 (100% O), 949 (100% O). In a polar crystal these are the transverse frequencies.", "Each element's frequency in cm⁻¹, if one of its atoms moved in every primitive cell, all in step, with the other atoms held, as a root mean square over sites and directions: Ca 188, W 304 and O 535. The root mean square of all the frequencies at Γ, with the three acoustic ones as zero, is 461 cm⁻¹."]}, "run_times": {"this_calculation": ["Our DFT code, HSE06 DFPT Γ-point phonons with their ground state (12 atoms, 32 k-points): 13 min on 16 vCPUs (Intel Xeon).", "Our DFT code, r²SCAN DFPT Γ-point phonons with their ground state, 2 runs (12 atoms): 36 s (32 k-points) and 3.7 min (75 k-points) on 16 vCPUs (Intel Xeon).", "Together these used 4.7 vCPU-hours."]}}